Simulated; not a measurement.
{"fragment": "Ru(chd)", "formula": "RuC6H8", "covered_by": "Si*, 14 in the cell, or 14.4 a nm²", "abbreviations": {"chd": "1,3-cyclohexadiene, C6H8"}, "face": "CsCl-type RuSi(110)", "about": "Part of a network of reactions for the thermal atomic layer deposition of RuSi on itself. The slab was cut from the crystal at rev-vdW-DF2's lattice (a = 2.931 Å), and is 6.3 Å thick, with its lowest 50% of atoms held and Ru and Si outermost. In rev-vdW-DF2 it had the lowest surface energy of 8 endings of 5 low-index faces that aren't polar, each in its smallest cell, at chemical potentials midway between those of the film's equilibria with its two neighbouring solids. In rev-vdW-DF2's tests of this slab with Cl, CO and an adatom, a finer k-mesh than the energies' moved an energy of adsorption by up to 0.03 eV (1.5%), a wider cell (where the site was the same) by 0.02 eV (1.1%), and more held layers by 0.04 eV (2.2%), where the percentages are of those energies' mean size. The film is taken to be this form of the crystal, though it may grow in another, or be amorphous.", "method": "Plane-wave PAW DFT in our DFT code. rev-vdW-DF2 made the structures and vibrations, from starts that learned potentials proposed, and r²SCAN+rVV10, optB88-vdW and RPBE are single points on those structures. optB88-vdW is close kin to rev-vdW-DF2, so their agreement shows little. RPBE has no dispersion, so it binds large fragments too weakly, to the slab and to each other. A star marks what is adsorbed. Energies are electronic, with no zero-point energy unless they say so. PET-MAD ran with D3 dispersion. The slab is Ru32Si32, with its lowest 32 atoms held, in a cell of 0.97 nm² by 27.5 Å, with a dipole correction. Its k-mesh is 2×2 shifted for structures and 3×3 for energies, which are extrapolated from a Gaussian smearing of 0.2 eV. Each energy had a search for lower electronic states. rev-vdW-DF2's also tested for a magnet, and the other methods have spin only where it found one. In a bond or a structure the slab's atoms are marked (s) and the layer's (l), and z is from the slab's highest atom under the layer alone. Atoms count as bonded within 1.22 times the sum of their covalent radii plus 0.1 Å, and hollows of different stacking aren't told apart. Wavenumbers are with the slab held still, so by the reduced mass the stretch of a bond to one of its atoms is too low, by up to about half where that atom is much the lighter. The layer is held still too, so the stretch of a heavy atom's bond to one of its light atoms can be several times too low. The layer serves as the surface. Its atoms stay near their places in the lowest arrangement found in which all touch the slab, and none of the slab's moves by over about 1.8 Å. Each energy is taken against that layer alone. Whatever the equation names is added to the whole layer. Whether such a layer would form, or last at a process's temperature, isn't tested here.", "the_layer_alone_in_rev-vdW-DF2": {"copies_by_their_bonds": {"Si to 1 Ru and 1 Si": 10, "Si to 2 Ru and 1 Si": 4}, "contacts_of_bonding_length_between_copies": {"Si–Si": 22}}, "known_errors": ["Against 9 binding energies of H, O and small molecules on Ru, Rh and Ir, derived from measurements, the mean absolute error was 0.33 eV (29% of the mean size) in rev-vdW-DF2, 0.49 (43%) in r²SCAN+rVV10, 0.33 (29%) in optB88-vdW and 0.29 (25%) in RPBE. In rev-vdW-DF2, all of them were too strong. RPBE's error is mostly that of NH₃ and two alkanes, which it binds too weakly or not at all. In rev-vdW-DF2, 7 differences between them of over 0.2 eV (0.61 on average) were 25% off, and 100% had the right sign. So rev-vdW-DF2 missed our pass mark (0.2 eV and 25%, with differences under 50% off and 85% right in sign). Trends between faces are barely tested. No measured case had a halogen, a precursor or a large ligand, or was on Mo or a compound.", "In all 26 whole reactions that were checked against tabulated enthalpies (of metal halides, carbonyls and RuO₄), all four methods put the way from the gaseous precursor to the film too far uphill, by a mean 1.6 to 1.9 eV a molecule (47% to 57% of the mean size). Their spread doesn't show this error, and how it's shared among the steps is unknown.", "That check is of clean faces. Among spectators only two values were checked, water's binding among O on Ru and CO's barrier to burning among O on Rh (with 0.44 of a layer, against the measured 0.5), and the mean absolute error was 0.18 eV (20% of the mean size) in rev-vdW-DF2, 0.33 (37%) in r²SCAN+rVV10, 0.18 (21%) in optB88-vdW and 0.27 (30%) in RPBE. These are too few for a pass.", "A lower arrangement may exist. A fragment that is no step's reactant has seldom had such a start.", "Of 161 random states and tops on covered faces, a search twice as long from another seed found one lower by over 0.1 eV for 29 (18%), by 1.12 eV at most, and only a higher one for 25. It found one for 1 of the 2 that had none.", "In 14 random cases with no spin in the narrower cells, VASP's r²SCAN+rVV10 gave the saddles' heights over their two ends within 0.008 eV of this program's on average (1.0% of their mean size), and 0.04 eV at worst."], "search": "The learned potential PET-MAD relaxed 112 starts, and then 96 changes to the lowest. Another learned potential relaxed the lowest again, with more starts. DFT relaxed 5 of the proposed structures.", "reaction": "Ru(solid) + 6 CH4(g) → Ru(chd)* + 8 H2(g)", "its_energy_eV": {"covered": {"rev-vdW-DF2": 4.69, "r²SCAN+rVV10": 5.29, "optB88-vdW": 4.61, "RPBE": 6.17, "range": "1.56 eV, 30% of their mean size (0.68 eV without RPBE)", "signs": "agree"}, "clean": {"rev-vdW-DF2": 5.84, "r²SCAN+rVV10": 6.43, "optB88-vdW": 5.77, "RPBE": 7.37}}, "rise_from_the_clean_face_eV": {"rev-vdW-DF2": -1.15, "r²SCAN+rVV10": -1.14, "optB88-vdW": -1.16, "RPBE": -1.2, "range": "0.06 eV, 5% of their mean size (0.02 eV without RPBE)", "signs": "agree"}, "in_rev-vdW-DF2": {"bonded": "Ru to 4 Si", "bonded_on_the_clean_face": "Ru to 2 Ru and 2 Si", "bonds_to_the_slab_Å": {"Ru1–Si(l)": [2.33, 2.34, 2.4, 2.41]}, "own_bonds_Å": {"Ru1–C2": 2.22, "Ru1–C4": 2.22, "C2–C4": 1.42, "Ru1–C6": 2.24, "C4–C6": 1.43, "C6–C8": 1.51, "C8–C11": 1.54, "Ru1–C14": 2.23, "C2–C14": 1.43, "C11–C14": 1.52}, "bader_charge_e": -0.53, "bader_charges_e": {"Ru1": -0.31, "C2": -0.1, "C4": -0.1, "C6": -0.11, "C8": 0.06, "C11": 0.06, "C14": -0.11}, "work_function_eV": {"the_layer_alone": 4.31, "with_it": 3.85}, "wavenumbers_cm-1": "47 53 64 133 134 182 190 259 322 369 406 519 542 598 783 807 819 830 866 894 909 973 989 1003 1060 1101 1128 1165 1219 1238 1301 1316 1384 1410 1414 1438 1446 2884 2899 2945 2963 3030 3034 3070 3084", "structure_Å": "Ru1 0.00 0.00 3.62; C2 0.97 0.19 5.60; H3 2.06 0.23 5.69; C4 0.29 -1.06 5.55; H5 0.83 -2.01 5.59; C6 -1.12 -0.98 5.29; H7 -1.63 -1.92 5.07; C8 -1.97 0.09 5.94; H9 -2.91 0.20 5.37; H10 -2.26 -0.24 6.95; C11 -1.22 1.44 6.01; H12 -1.12 1.77 7.06; H13 -1.79 2.23 5.49; C14 0.16 1.35 5.39; H15 0.69 2.30 5.27; Si(l) -1.56 -0.07 1.89; Si(l) 0.33 -2.04 2.41; Si(l) -0.22 1.89 2.26; Si(l) 2.02 0.50 2.40"}, "doubts": ["Some of these results are doubtful; see the notes after them."], "notes_on_the_results": {"doubts": ["Ru(chd)* moves an atom of the slab or the layer by 1.49 Å, so it doesn't simply lie on the face as that was cut."]}, "run_times": ["a search for a fragment's layers with the learned potential PET-MAD (84 atoms): 1,604 s on 16 vCPUs (AMD EPYC).", "anneals by molecular dynamics, and relaxations with a learned potential, and not DFT (78 atoms): 102 s on one shared H100.", "relaxations with a learned potential, and not DFT, 2 runs (78 to 93 atoms): 2 to 20 s each on one shared H100.", "rev-vdW-DF2 relaxation of a slab in our DFT code, 10 runs (78 to 93 atoms): 53 to 843 s each on 16 vCPUs (AMD EPYC, Intel Xeon).", "rev-vdW-DF2 single point on a slab in our DFT code, with a search for lower electronic states, 4 runs (78 to 93 atoms): 35 to 348 s each on 16 vCPUs (AMD EPYC, Intel Xeon).", "a search for a fragment's poses with the learned potential PET-MAD (93 atoms): 1,312 s on 16 vCPUs (AMD EPYC).", "r²SCAN+rVV10 single point on a slab in our DFT code, with a search for lower electronic states, 2 runs (78 to 93 atoms): 134 to 149 s each on 16 vCPUs (AMD EPYC, Intel Xeon).", "optB88-vdW single point on a slab in our DFT code, with a search for lower electronic states, 2 runs (78 to 93 atoms): 30 to 46 s each on 16 vCPUs (AMD EPYC).", "RPBE single point on a slab in our DFT code, with a search for lower electronic states, 2 runs (78 to 93 atoms): 29 to 38 s each on 16 vCPUs (AMD EPYC, Intel Xeon).", "rev-vdW-DF2 force constants of an adsorbate by finite differences in our DFT code, 3 runs (93 atoms): 357 to 480 s each on 16 vCPUs (AMD EPYC, Intel Xeon)."]}